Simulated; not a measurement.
{"formula": "Y2Co2Al", "space_group": "C2/c", "property": "magnetic moments under pressure", "method": {"name": "r²SCAN, from cells of slightly less and more volume with the shape and atoms relaxed, at 0 K", "program": "dft", "known_error": "In our tests of r²SCAN on three strongly magnetic metals, the net moment's fall with pressure was within 12% of the measured one in two of them, but three times too small in YFe₂, and in 29 crystals whose d ln m/d ln V was 1 or more, another meta-GGA found no magnetic order in half, and typically differed by a factor of two in the rest."}, "notes": ["The remaining notes are on the crystal's structure and ground state.", "r²SCAN puts the magnetic metals Cr, Fe and Co too low in energy beside many of their compounds, so one that has been made can seem unstable, most of all where that element is among its competing phases.", "r²SCAN can give a metal moments that are too large, or that the real one lacks, and can choose the wrong order."], "caution": "The crystal's structure or ground state is in some doubt; see the notes after the results.", "values": {"log_moment_slope_with_log_volume": 4.13, "hydrostatic_bulk_modulus_GPa": 80.9}, "structure": {"cell": {"a": 9.328, "b": 5.467, "c": 7.584, "beta": 103.8}, "sites": [["Y", "8f", 0.1469, 0.1456, 0.1465], ["Co", "8f", 0.1452, 0.3512, 0.5072], ["Al", "4e", 0, 0.624, 0.25]], "relaxed_in": "r²SCAN", "starting_structure": "a calculated one from the Alexandria database"}, "ground_state": {"method": "r²SCAN", "program": "dft", "energy_above_hull_meV_per_atom": 16, "magnetic_order": "antiferromagnetic"}, "notes_on_the_results": {"notes": ["With 2% less and more volume (steps of 0.02 in ln V), and the shape and atoms relaxed, in the same magnetic order, the pressure changes by +1.70 and −1.54 GPa, which is a bulk modulus of 80.9 GPa. Each 1% of volume changes a by 0.28%, b by 0.46% and c by 0.23%, and the angles too.", "The integral of the spin density's size, which is 0.59 μB per atom, changes by −8.25% when squeezed and by +8.29% when stretched, so d ln m/d ln V is 4.13.", "The remaining notes are on the crystal's structure and ground state.", "Another structure of this formula, one built by analogy with a form of Tb₂Co₂Al, in space group Immm, lies 7 meV per atom below the crystal."]}, "run_times": {"this_property": ["r²SCAN relaxation in a fixed cell, 9 runs (20 atoms, 240 k-points, spin-polarised): from 45 s (1 step) to 1.7 min (4 steps) on 16 vCPUs (AMD EPYC), summing to 12 min."]}}